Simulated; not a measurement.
{"formula": "KAu3Sn3", "space_group": "Pmmn", "property": "relaxed structure and formation energy", "method": {"name": "r²SCAN", "program": "dft", "known_error": "On alloys and other crystals with few anions or none in our tests, it missed measured formation enthalpies by 0.05 eV per atom and volumes by 1.5% on average. Its competing phases and elements may have used any of our builds. Put on one zero, their energies agreed within 0.13 meV per atom in nine of ten, but about one magnetic run in fifty ended in another state."}, "notes": ["A learned potential took the relaxation's first steps, and DFT finished it. No distortion of lower symmetry was looked for, except any that an order of spins or orbitals brings, so the crystal may be unstable against one.", "The values with spin–orbit coupling rest on a further run, with no atom moved. All the others leave it out.", "The hull is built from a list of measured and predicted phases of these elements, in the same method. Most of those were relaxed by a learned potential and then loosely by DFT, which in a few left the potential's cell as it was.", "In our tests the cohesive energies of 22 transition metals missed by 0.4 eV per atom on average, and a compound carries its elements' errors in proportion.", "The states at the Fermi level are averaged over about 0.1 eV.", "A label such as Au1 counts that element's sites, in the structure's order.", "The formation energy is relative to bcc K, fcc Au and grey Sn.", "Our list of phases has no other structure of this formula, so none was compared.", "r²SCAN puts grey tin, the reference for Sn, about 0.1 eV per atom too far below white tin, the metal (against the real difference in Mehl et al., arXiv:2010.07168). So a metal's formation energy can be about 0.1 eV too high for each Sn atom, as our fit to measured intermetallics also finds, with a wide scatter. That changes its energy above the hull only where elemental Sn is a competing phase."], "values": {"formation_energy_eV_per_atom": -0.271, "energy_above_hull_meV_per_atom": 0, "cohesive_energy_eV_per_atom": 3.26, "band_gap_eV": 0.0, "states_at_fermi_level_per_eV_per_atom": 0.35, "unenhanced_sommerfeld_coefficient_mJ_per_K2_per_mol_of_atoms": 0.83, "density_g_per_cm3": 9.61, "volume_Å3_per_atom": 24.33, "magnetic_order": "none", "formation_energy_with_spin_orbit_eV_per_atom": -0.271, "band_gap_with_spin_orbit_eV": 0.0, "states_at_fermi_level_with_spin_orbit_per_eV_per_atom": 0.36, "dimensions_of_bonding": 3, "is_polar": false, "nearest_neighbours_Å": {"Au–Sn": 2.77, "K–Au": 3.44}, "neighbours": {"K": "8 Au (2 at 3.44, 4 at 3.52 and 2 at 3.95 Å) and 10 Sn at 3.54 to 4.05 Å", "Au1": "7 Sn (4 at 2.85, 2 at 2.94 and 1 at 2.96 Å) and 2 K at 3.95 Å", "Au2": "4 Sn (1 at 2.77 and 3 at 2.88 Å), 3 Au (2 at 2.88 and 1 at 3.32 Å) and 3 K (1 at 3.44 and 2 at 3.52 Å)", "Sn1": "7 Au (6 at 2.88 and 1 at 2.96 Å)", "Sn2": "4 Au (1 at 2.77, 2 at 2.85 and 1 at 2.94 Å), 3 Sn (1 at 3.16 and 2 at 3.34 Å) and 3 K (2 at 3.54 and 1 at 3.95 Å) [2 more Sn at 3.78 Å]"}, "lowest_mixture_of_other_formulas": [{"formula": "KAu2Sn2", "space_group": "C2/m", "share_of_atoms": 0.714, "formation_energy_eV_per_atom": -0.315, "structure_is_by_analogy": true}, {"formula": "AuSn", "space_group": "P6_3/mmc", "share_of_atoms": 0.286, "formation_energy_eV_per_atom": -0.13, "structure_is_from": "the Materials Project"}], "energy_above_that_mixture_meV_per_atom": -9}, "measured": ["Measured at an unlisted temperature: a = 4.661 Å, b = 7.659 Å and c = 9.270 Å (Li and Corbett, Inorganic Chemistry, 2008; COD 4304502). The relaxed volume is 2.9% larger. In the measured cell, the relaxed fractional coordinates put every atom within 0.05 Å of its measured place.", "Measured: volume 23.64 Å³/atom (293 K, diffraction)."], "structure": {"origin_choice": 2, "cell": {"a": 4.67, "b": 7.756, "c": 9.405}, "sites": [["K", "2a", 0.25, 0.25, 0.2359], ["Au", "2b", 0.25, 0.75, 0.4258], ["Au", "4e", 0.25, 0.0361, 0.9157], ["Sn", "2b", 0.25, 0.75, 0.1112], ["Sn", "4e", 0.25, 0.0464, 0.6213]], "relaxed_in": "r²SCAN", "before_relaxation": {"source": "a measured one from the Crystallography Open Database", "space_group": "Pmmn", "origin_choice": 2, "cell": {"a": 4.661, "b": 7.659, "c": 9.27}, "sites": [["K", "2a", 0.25, 0.25, 0.2402], ["Au", "2b", 0.25, 0.75, 0.429], ["Au", "4e", 0.25, 0.0395, 0.9191], ["Sn", "2b", 0.25, 0.75, 0.114], ["Sn", "4e", 0.25, 0.0466, 0.6216]]}}, "notes_on_the_results": {"notes": ["The relaxed crystal is itself among the listed phases, one from the Materials Project, and the Materials Project or the COD lists a sample in its space group.", "No lower state came from starting with parallel spins."]}, "run_times": {"relaxation_and_ground_state": ["The learned potential PET-MAD, first guess at the structure, which DFT may not use (14 atoms): 12 s on 4 vCPUs (AMD EPYC).", "r²SCAN single point, 5 runs (14 atoms): from 23 s (45 k-points, spin-polarised) to 91 s (280 k-points) on 4 vCPUs, summing to 4.2 min.", "r²SCAN relaxation (14 atoms, 108 k-points, 5 steps): 51 s on 4 vCPUs (Intel Xeon 6975P-C).", "r²SCAN single point with band energies (14 atoms, 144 k-points, bands at 137 k-points): 49 s on 4 vCPUs (AMD EPYC 9R45).", "r²SCAN single point with density of states (14 atoms, 72 k-points, 576-point k-mesh for the density of states): 28 s on 4 vCPUs (AMD EPYC 9R45).", "r²SCAN+SOC single point with density of states (14 atoms, 72 k-points, 576-point k-mesh for the density of states): 4 s on one H100 GPU.", "Together these used 26 vCPU-minutes and 4 s of an H100."]}}